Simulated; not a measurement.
{"formula": "BaMgPt", "space_group": "Pnma", "property": "Bader charges", "method": {"name": "r²SCAN, with Bader's analysis of the density", "program": "our DFT code", "known_error": "In our tests on over 100 crystals, our DFT code's and VASP's mean charges of an element differed by 0.01 e in the median, and by about 0.3 e at most, in perchlorates, where our DFT code's match a calculation with all the electrons."}, "notes": ["A Bader charge is not an oxidation state: in a salt it's usually smaller, and in an alloy it also counts how the atoms share the space.", "Our own script averages the atoms' charges, and gives any maximum of the density on a bond between two like atoms of a non-metal or metalloid to those atoms.", "Electrons between the atoms, as in an electride, count as an atom's unless the density has a maximum there.", "The values leave out spin–orbit coupling."], "structure": {"cell": {"a": 7.826, "b": 4.483, "c": 9.167}, "sites": [["Ba", "4c", 0.0306, 0.25, 0.1782], ["Mg", "4c", 0.1275, 0.25, 0.5507], ["Pt", "4c", 0.2874, 0.25, 0.8927]], "relaxed_in": "r²SCAN", "starting_structure": "a calculated one from the Open Quantum Materials Database"}, "values": {"mean_charges_e": {"Ba": 1.15, "Mg": 1.31, "Pt": -2.46}, "mean_basin_volumes_Å3": {"Ba": 27.8, "Mg": 9.8, "Pt": 42.9}}, "ground_state": {"method": "r²SCAN", "program": "our DFT code", "energy_above_hull_meV_per_atom": 29, "magnetic_order": "none"}, "notes_on_the_results": {"notes": ["The remaining notes are on the crystal's structure and ground state.", "The crystal lies 29 meV per atom above another structure of this formula, one from OQMD in space group P4/nmm."]}, "run_times": {"this_property": ["Our DFT code, r²SCAN single point with Bader charges (12 atoms, 280 k-points): 13 s on 16 vCPUs (AMD EPYC)."]}}